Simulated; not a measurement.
{"formula": "CaRe3(OH)3S4·3H2O", "space_group": "P-3", "property": "phonon spectrum", "method": {"name": "harmonic phonons by finite displacements in r²SCAN+rVV10", "program": "The DFT code for the forces and phonopy 4.13 for the interpolation, with our own scripts for the force constants and sums", "known_error": "In our tests of r²SCAN on insulators without moments, the highest optical frequency at Γ, without any longitudinal shift, was typically 1.3% from the measured one (91 crystals) and the entropy at 298 K 1.2% (62), with nine in ten within about 6 and 4%, but one soft polar mode was 30% too low."}, "notes": ["The force constants are from frozen waves at 4 distinct wavevectors, on a superlattice that is at least 16 Å across.", "The LO–TO splitting is from Born charges and ε∞ found by perturbation theory with r²SCAN.", "The sums over the modes are given whether or not the crystal survives to each temperature, and leave out anharmonicity and thermal expansion.", "An instability between the calculated wavevectors could be missed, as could a weak one to a uniform strain.", "The Debye temperature is that of a Debye spectrum with the same mean frequency, and can lie far from the usual one, which rests on the sound waves.", "The dispersion's lines are in the reciprocal axes of the conventional cell, and run from Γ up to the wave that doubles the primitive cell. A point with * is interpolated, which is least sure for the lowest branches, and can make a real mode imaginary. At ζ = 0 the longitudinal modes have their shift for that direction. Only the lowest and the highest modes are listed, and … stands for the rest.", "The values leave out spin–orbit coupling.", "The remaining notes are on the crystal's structure and ground state.", "The gap in r²SCAN+rVV10 is typically 20 to 30% too narrow, by our tests.", "With spin–orbit coupling a gap in r²SCAN+rVV10 is usually too narrow, so it needn't be nearer the real one than the gap without."], "caution": "The crystal's structure or ground state is in some doubt; see the notes after the results.", "structure": {"cell": {"a": 8.273, "c": 9.294}, "sites": [["Ca", "2d", "1/3", "2/3", 0.1157], ["Re", "6g", 0.0537, 0.2007, 0.3866], ["O", "6g", 0.1021, 0.4255, 0.2528], ["O", "6g", 0.1326, 0.7293, 0.9716], ["H", "6g", 0.0507, 0.4906, 0.3067], ["H", "6g", 0.136, 0.3262, 0.9621], ["H", "6g", 0.0626, 0.6769, 0.8805], ["S", "2c", 0, 0, 0.1831], ["S", "6g", 0.1025, 0.3763, 0.6043]], "relaxed_in": "r²SCAN+rVV10", "starting_structure": "a calculated one from the Materials Project"}, "values": {"has_imaginary_modes": false, "highest_frequency_cm-1": 3652, "optical_frequencies_at_gamma_cm-1": [64, 64, 69, 86, 86, 99, 99, 108, 116, 127, 136, 136, 140, 140, 145, 163, 163, 168, 168, 172, 172, 189, 190, 190, 190, 190, 213, 215, 215, 223, 223, 236, 245, 245, 248, 250, 250, 251, 263, 263, 266, 274, 274, 276, 279, 286, 286, 287, 287, 287, 289, 289, 302, 307, 307, 309, 309, 312, 317, 317, 323, 335, 345, 345, 355, 355, 364, 396, 401, 401, 402, 402, 404, 410, 423, 457, 457, 458, 468, 468, 487, 508, 508, 517, 548, 548, 558, 558, 578, 590, 592, 592, 595, 636, 636, 657, 680, 705, 705, 885, 885, 897, 897, 908, 913, 989, 992, 992, 993, 993, 996, 1647, 1647, 1650, 1650, 1654, 1655, 3150, 3150, 3154, 3154, 3167, 3178, 3528, 3528, 3530, 3530, 3530, 3530, 3605, 3618, 3618, 3640, 3640, 3652], "frequencies_at_zone_boundary_cm-1": {"M": [24, 42, 51, 53, 60, 68, 85, 92, 102, 102, 110, 110, 121, 122, 130, 136, 140, 145, 152, 165, 167, 172, 177, 183, 184, 188, 189, 192, 196, 207, 219, 221, 224, 234, 240, 242, 244, 248, 249, 252, 256, 259, 263, 268, 269, 275, 279, 279, 283, 284, 285, 287, 287, 288, 290, 298, 302, 304, 306, 310, 315, 320, 324, 329, 340, 347, 348, 353, 358, 358, 394, 396, 401, 401, 405, 408, 410, 423, 457, 459, 467, 475, 478, 492, 500, 508, 513, 552, 554, 554, 565, 568, 579, 586, 591, 595, 634, 663, 664, 683, 706, 713, 885, 890, 897, 898, 907, 909, 990, 992, 993, 994, 995, 1004, 1648, 1648, 1650, 1650, 1653, 1655, 3149, 3151, 3158, 3160, 3165, 3167, 3527, 3527, 3530, 3531, 3532, 3551, 3605, 3619, 3624, 3639, 3645, 3647], "A": [32, 32, 47, 47, 53, 80, 91, 91, 97, 97, 106, 115, 115, 138, 138, 139, 139, 152, 158, 158, 170, 170, 170, 173, 190, 190, 190, 190, 190, 220, 220, 220, 234, 235, 235, 235, 235, 248, 249, 249, 251, 261, 261, 269, 275, 275, 277, 279, 285, 285, 287, 288, 288, 292, 292, 299, 299, 302, 313, 313, 317, 317, 319, 324, 329, 349, 349, 353, 353, 367, 397, 401, 401, 402, 402, 402, 417, 419, 462, 462, 463, 463, 470, 506, 510, 510, 525, 548, 548, 557, 557, 580, 590, 590, 592, 598, 637, 637, 660, 688, 706, 706, 886, 886, 896, 896, 909, 912, 993, 993, 993, 993, 993, 993, 1647, 1647, 1650, 1650, 1655, 1670, 3149, 3149, 3154, 3154, 3178, 3214, 3528, 3528, 3530, 3530, 3530, 3530, 3605, 3618, 3618, 3640, 3640, 3652], "L": [37, 44, 46, 54, 59, 64, 82, 89, 101, 103, 110, 110, 122, 122, 130, 140, 142, 147, 155, 162, 166, 171, 173, 177, 186, 190, 190, 192, 197, 216, 217, 221, 230, 234, 234, 237, 244, 246, 249, 253, 255, 259, 263, 268, 269, 275, 277, 279, 283, 285, 285, 286, 289, 290, 291, 297, 300, 303, 305, 310, 318, 318, 325, 328, 341, 347, 350, 352, 356, 359, 394, 395, 398, 403, 403, 409, 418, 419, 461, 465, 468, 469, 483, 483, 507, 509, 514, 551, 554, 554, 565, 565, 576, 584, 593, 594, 635, 658, 661, 683, 707, 714, 884, 891, 897, 898, 906, 907, 992, 992, 993, 993, 995, 1000, 1647, 1648, 1650, 1651, 1652, 1662, 3151, 3153, 3159, 3160, 3166, 3169, 3527, 3527, 3530, 3531, 3531, 3546, 3605, 3619, 3624, 3639, 3644, 3647]}, "dispersion_cm-1": {"(ζ, 0, 0)": {"ζ = 0": [0, 0, 0, 64, 64, 69, 86, 86, 99, 99, 108, 116, 127, 136, 140, 140, 140, 145, 163, 164, "…", 3605, 3618, 3622, 3640, 3640, 3652], "ζ = 1/4*": [15, 26, 36, 62, 63, 67, 85, 89, 99, 101, 108, 115, 123, 132, 134, "…", 3618, 3623, 3640, 3642, 3650], "ζ = 1/2": [24, 42, 51, 53, 60, 68, 85, 92, 102, 103, 110, 110, 121, 122, 130, "…", 3619, 3624, 3639, 3645, 3647]}, "(ζ, ζ, 0)": {"ζ = 0": [0, 0, 0, 64, 64, 69, 86, 86, 99, 99, 108, 116, 127, 136, 140, 140, 140, 145, 163, 164, "…", 3605, 3618, 3622, 3640, 3640, 3652], "ζ = 1/3*": [34, 45, 45, 55, 63, 63, 89, 94, 94, 104, 111, 111, 121, 121, 127, 132, 144, 144, 158, 158, 171, 171, 177, "…", 3549, 3605, 3621, 3621, 3642, 3642, 3647], "ζ = 1/2": [24, 42, 51, 53, 60, 68, 85, 92, 102, 103, 110, 110, 121, 122, 130, "…", 3619, 3624, 3639, 3645, 3647]}, "(0, 0, ζ)": {"ζ = 0": [0, 0, 0, 64, 64, 69, 86, 86, 99, 99, 108, 116, 127, 136, 136, 140, 140, 157, 163, 163, 168, 168, 172, 174, "…", 3531, 3605, 3618, 3618, 3640, 3640, 3652], "ζ = 1/4*": [19, 19, 35, 57, 57, 74, 89, 89, 98, 98, 107, 115, 123, 136, 136, 140, 140, 155, 161, 161, 170, 170, 170, "…", 3530, 3605, 3618, 3618, 3640, 3640, 3651], "ζ = 1/2": [32, 32, 47, 47, 53, 80, 91, 91, 97, 97, 106, 115, 115, 138, 138, 139, 139, 152, 158, 158, 170, 170, 170, "…", 3530, 3605, 3618, 3618, 3640, 3640, 3651]}}, "density_of_states": {"bin_width_cm-1": 200, "percent_of_modes": [21, 32, 17, 5, 8, 0, 0, 0, 4, 0, 0, 0, 0, 0, 0, 4, 0, 4, 4]}, "mean_frequency_cm-1": 835, "mean_frequency_by_element_cm-1": {"Ca": 213, "Re": 211, "O": 389, "H": 1649, "S": 297}, "debye_temperature_of_the_mean_frequency_K": 1603, "widest_gap_cm-1": 1478, "branch_groups": [{"branches": 29, "range_cm-1": [0, 200], "kinetic_energy_percent": {"O": 46, "Re": 26, "Ca": 13}}, {"branches": 41, "range_cm-1": [207, 367], "kinetic_energy_percent": {"S": 35, "O": 34, "Re": 23}}, {"branches": 8, "range_cm-1": [394, 423], "kinetic_energy_percent": {"S": 83}}, {"branches": 9, "range_cm-1": [456, 525], "kinetic_energy_percent": {"O": 56, "H": 37}}, {"branches": 9, "range_cm-1": [548, 602], "kinetic_energy_percent": {"H": 89, "O": 10}}, {"branches": 6, "range_cm-1": [631, 718], "kinetic_energy_percent": {"H": 92}}, {"branches": 4, "range_cm-1": [884, 900], "kinetic_energy_percent": {"H": 96}}, {"branches": 2, "range_cm-1": [906, 913], "kinetic_energy_percent": {"H": 95}}, {"branches": 6, "range_cm-1": [989, 1004], "kinetic_energy_percent": {"H": 95}}, {"branches": 6, "range_cm-1": [1647, 1670], "kinetic_energy_percent": {"H": 94}}, {"branches": 6, "range_cm-1": [3148, 3214], "kinetic_energy_percent": {"H": 94}}, {"branches": 6, "range_cm-1": [3526, 3551], "kinetic_energy_percent": {"H": 94}}, {"branches": 1, "range_cm-1": [3605, 3605], "kinetic_energy_percent": {"H": 94}}, {"branches": 2, "range_cm-1": [3618, 3624], "kinetic_energy_percent": {"H": 94}}, {"branches": 3, "range_cm-1": [3639, 3652], "kinetic_energy_percent": {"H": 94}}], "zero_point_energy_meV_per_atom": 155.4, "vibrational_free_energy_meV_per_atom": {"50 K": 155, "100 K": 154, "200 K": 146, "298 K": 132, "600 K": 61, "1000 K": -80}, "vibrational_entropy_J_per_K_mol_atoms": {"50 K": 1.4, "100 K": 4.2, "200 K": 10.7, "298 K": 16.3, "600 K": 28.5, "1000 K": 38.8}, "isochoric_heat_capacity_J_per_K_mol_atoms": {"50 K": 2.4, "100 K": 6.4, "200 K": 12.3, "298 K": 15.4, "600 K": 19.2, "1000 K": 21.2}, "isochoric_specific_heat_at_298_K_J_per_g_K": 0.426, "mean_on_site_force_constant_N_per_m": {"Ca": 139, "Re": 616, "O": 452, "H": 256, "S": 183}, "rms_displacement_along_one_axis_at_298_K_Å": {"Ca": 0.105, "Re": 0.082, "O": 0.137, "H": 0.195, "S": 0.101}, "rms_displacement_along_one_axis_at_0_K_Å": {"Ca": 0.051, "Re": 0.028, "O": 0.072, "H": 0.145, "S": 0.048}, "rms_displacement_by_axis_at_298_K_Å": {"Ca": {"c": 0.107, "perpendicular to c": 0.103}, "Re": {"c": 0.08, "perpendicular to c": 0.083}, "O": {"c": 0.135, "perpendicular to c": 0.138}, "H": {"c": 0.193, "perpendicular to c": 0.195}, "S": {"c": 0.102, "perpendicular to c": 0.101}}}, "ground_state": {"method": "r²SCAN+rVV10", "program": "dft", "energy_above_hull_meV_per_atom": 0, "magnetic_order": "none"}, "notes_on_the_results": {"notes": ["The optical frequencies at Γ are without the shift of the longitudinal modes, which takes none above the highest.", "The zone's boundary is listed only where a wave doubles the cell. The softest mode there has 70% of its kinetic energy on Re and 16% on S.", "The remaining notes are on the crystal's structure and ground state.", "The crystal's relaxation moved far from the starting structure."]}, "run_times": {"this_property": ["r²SCAN+rVV10 single point, 208 runs: from 17 s (46 atoms, 48 k-points) to 2.2 min (92 atoms, 24 k-points) on 16 vCPUs, summing to 3.4 h.", "r²SCAN DFPT permittivity and Born charges with their ground state (46 atoms, 36 k-points, further k-points of its own for the field's response): 61 s on 16 vCPUs (Intel Xeon).", "phonopy, phonon spectrum and thermal properties from given force constants (46 atoms): 21 s on 4 vCPUs (AMD EPYC).", "phonopy, phonon density of states from given force constants (46 atoms): 9 s on 4 vCPUs (AMD EPYC).", "phonopy, phonon dispersion from given force constants (46 atoms): 2 s on 4 vCPUs (AMD EPYC).", "Together these used 55 vCPU-hours."]}}